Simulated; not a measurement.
{"capacitor": "A film of polar (Pca2₁) Hf₀.₅Zr₀.₅O₂ (001), 8 cation planes thick, at the polar bulk's lattice, between W(110) electrodes, with 1 O added for each outermost cation at the top face", "model": "It's a periodic stack at 0 K, which starts as one domain with abrupt, coherent interfaces, though the search may move their outermost anions. One slab of the electrode joins the film's top to the next image's bottom, which shorts the capacitor. The cell's area is 79.2 Å², each plane has 6 of the film's cations, and the electrodes are strained onto it. The alloy is one ordered arrangement, with the same composition in every layer, so its gap can differ from a random alloy's. Unless a change is named, the film starts stoichiometric, with each face ending in half of a plane of O, one for each outermost cation. Polarisation is counted from the cubic fluorite's, with every O kept between its two planes of cations.", "method": "Plane-wave PAW DFT in VASP 6.6.1 at 520 eV, with 2 irreducible k-points, Gaussian smearing of 0.15 eV and no spin. For each face the learned potential PET-MAD proposed structures, from a basin-hopping search of the registry and the outermost atoms' places, at one orientation of the electrode. Where it found several low ones, they were ranked by three DFT steps each, in a film of 6 cation planes whose middle was held as in the bulk. The whole stack's atoms and its third cell vector were then relaxed in r²SCAN+rVV10, with PET-MAD proposing the steps. Every other method is a single point on that structure. A barrier is the distance from the Fermi level to the film's band edge, extrapolated to its outermost cations along the straight line of the electrostatic potential at its middle's atoms, whose slope is the field. In a polar (001) fluorite that line is fitted with a tail from each face, which falls to 31% a plane, so its field is the one that the middle would have without the faces' distortions. r²SCAN+rVV10's edges are those of a crystal that repeats the film's middle, on a Γ-centred mesh and without spin–orbit coupling. Each other method's edges are those, moved by its difference from r²SCAN+rVV10 in the bulk. r²SCAN+rVV10, PBEsol, LDA and RPBE, whose gaps are too small, are each self-consistent in the whole stack, as is TASK, whose gap is wider. The values with HSE06's edges keep r²SCAN+rVV10's potential and Fermi level in the stack. The polarisation is the Berry phase of the crystal that repeats the middle, and the displacement field adds the electrons' response to the film's field, by PBEsol's optical permittivity. A layer's offset is null where it lacks a fifth or more of the bulk's anions. A contact is a pair within 1.2 times the sum of its covalent radii, and isn't a bond where anions lie between two metals.", "known_errors": "These ideal interfaces miss our marks against measured ones, which are rough, oxidised and full of defects. Our 52 barriers with HSE06's edges are a mean of 0.6 eV (28%) off, counting three that we couldn't calculate as wholly wrong, and their changes between electrodes 0.47 eV (94%), with 71% of signs right. In GaN the Fermi level always came out too near the valence band, by up to 1.2 eV. In our own tests, HSE06 in the whole stack differed from its edges alone by a mean of 0.15 eV, and by up to 0.7 (25%). An electrode twice as thick moved two stacks' barriers by up to 0.07 eV (3%), and Quantum ESPRESSO matched VASP's PBEsol barriers to a mean of 0.01 eV (under 1%). The barriers' changes on switching also miss our mark. Eight are a mean of 0.7 eV (130%) from measured ones, which is worse than guessing no change. SrRuO₃'s screening length on BaTiO₃ is 2.1 and 3.4 times two measured ones. An electrode twice as thick moved two stacks' changes by 0.05 eV (14 and 10%). The four built-in voltages that we checked against measurements were a mean of 1.3 V (about 190%) off, and two had the wrong sign. These energies have no measured values to be checked against. Faces of nearly the same energy can have very different barriers, and the search can miss a lower one. Between HfO₂, Hf₀.₅Zr₀.₅O₂ and ZrO₂ on one electrode, beyond the usual shift between those films, 30% of the barriers differed by over 0.25 eV (14% of their mean), and the worst by 2.5 eV, which can reverse the change on switching. So such a difference may come from the face that was found, and not from the film or electrode.", "numerical_checks": {"polarised_upwards": "The relaxation took 7 DFT points, and left a largest force of 0.030 eV/Å. With the faces' tails fitted, r²SCAN+rVV10's voltage across the film, as the top's barrier less the bottom's, is -0.07 V, where a plain line gives -0.07. A single point with spin ended with no moment over 0.05 µB. A finer k-mesh moves PBEsol's barriers by up to 0.032 eV (0.8% of its gap), and the voltage across the film from -0.048 to -0.064 V (by 34%).", "polarised_downwards": "The relaxation took 15 DFT points, and left a largest force of 0.033 eV/Å. With the faces' tails fitted, r²SCAN+rVV10's voltage across the film, as the top's barrier less the bottom's, is -0.00 V, where a plain line gives 0.21. A single point with spin ended with no moment over 0.05 µB. A finer k-mesh moves PBEsol's barriers by up to 0.017 eV (0.4% of its gap), and the voltage across the film from -0.037 to -0.047 V (by 26%)."}, "the_film's_bulk": {"lattice": "stress-free", "atoms_in_its_cell": 12, "that_cell's_r²SCAN+rVV10_edges_A": [5.245, 5.035, 5.057], "angles_deg": [90.0, 90.0, 90.0], "gaps_eV": {"r²SCAN+rVV10": 4.59, "PBEsol": 4.03, "LDA": 3.97, "RPBE": 4.14, "TASK": 5.33, "HSE06": 5.75}, "the_polar_phase's_r²SCAN+rVV10_polarisation_across_the_film_uC_per_cm2": 54.7, "its_PBEsol_optical_permittivity": 5.22}, "the_electrodes": {"crystal": "bcc W", "face": "W(110)", "r²SCAN+rVV10_bulk_a_b_c_A": [3.153, 3.153, 3.153], "principal_strains_to_fit_the_film_percent": [2.1, 0.3], "atomic_planes": 5, "atoms_in_its_first_plane": {"W": 11}}, "on_switching": {"about": "Each polarity has its own lowest interfaces, so these include any change in their bonding or registry, which a real electrode may not follow. The effective screening length is ε₀ times the barrier's change over the displacement field's, and is negative where that bonding outweighs the imperfect screening.", "the_bottom_electrode": {"electron_barrier_with_the_polarisation_pointing_away_less_towards_it_eV": {"r²SCAN+rVV10": -0.56, "PBEsol": -0.51, "LDA": -0.5, "RPBE": -0.53, "TASK": -0.62, "the_methods_agree_in_sign": "yes", "PBEsol_on_a_finer_k-mesh": -0.5}, "r²SCAN+rVV10_effective_screening_length_A": -0.047}, "the_top_electrode": {"electron_barrier_with_the_polarisation_pointing_away_less_towards_it_eV": {"r²SCAN+rVV10": 0.63, "PBEsol": 0.52, "LDA": 0.52, "RPBE": 0.53, "TASK": 0.73, "the_methods_agree_in_sign": "yes", "PBEsol_on_a_finer_k-mesh": 0.52}, "r²SCAN+rVV10_effective_screening_length_A": 0.052}, "built-in_voltage_as_the_top's_electron_barrier_less_the_bottom's_interpolated_to_no_displacement_field_V": {"r²SCAN+rVV10": -0.03, "PBEsol": -0.04, "LDA": -0.02, "RPBE": -0.05, "TASK": 0.01, "the_methods_agree_in_sign": "too close to tell"}, "mean_of_the_two_electron_barriers_upwards_less_downwards_eV": {"r²SCAN+rVV10": -0.6, "PBEsol": -0.52, "LDA": -0.51, "RPBE": -0.53, "TASK": -0.67, "the_methods_agree_in_sign": "yes"}, "energy_polarised_upwards_less_downwards_J_per_m2": {"r²SCAN+rVV10": -0.05, "PBEsol": -0.05, "LDA": -0.1, "RPBE": 0.04, "the_methods_agree_in_sign": "no", "PBEsol_on_a_finer_k-mesh": -0.04}, "r²SCAN+rVV10_voltage_on_the_top_electrode_that_would_make_both_equally_stable_to_first_order_V": 0.05}, "what_the_change_does": {"about": "These are against the same capacitor with no change. The changed face was searched afresh, so they include any change in its reconstruction or registry, which can outweigh a small change's own effect. The O comes from O₂ at 0 K, with no zero-point energy or correction of the molecule's binding.", "without_the_change": "It stays polar, with 107% of the bulk's polarisation across its middle.", "polarised_upwards": {"outcome": "It stays polar, with 97% of the bulk's polarisation across its middle.", "shift_of_the_top's_electron_barrier_eV": {"r²SCAN+rVV10": -0.62, "PBEsol": -0.54, "LDA": -0.52, "RPBE": -0.56, "TASK": -0.65, "the_methods_agree_in_sign": "yes"}, "energy_of_the_change_eV_for_each_atom_added": {"r²SCAN+rVV10": -4.11, "PBEsol": -3.84, "LDA": -4.35, "RPBE": -3.2, "the_methods_agree_in_sign": "yes", "PBEsol_on_a_finer_k-mesh": -3.86}}, "polarised_downwards": {"outcome": "It stays polar, with 99% of the bulk's polarisation across its middle.", "shift_of_the_top's_electron_barrier_eV": {"r²SCAN+rVV10": 0.49, "PBEsol": 0.42, "LDA": 0.44, "RPBE": 0.42, "TASK": 0.59, "the_methods_agree_in_sign": "yes"}, "energy_of_the_change_eV_for_each_atom_added": {"r²SCAN+rVV10": -4.07, "PBEsol": -3.8, "LDA": -4.27, "RPBE": -3.23, "the_methods_agree_in_sign": "yes", "PBEsol_on_a_finer_k-mesh": -3.82}}}, "polarised_upwards": {"outcome": "It stays polar, with 97% of the bulk's polarisation across its middle.", "between_the_outermost_cation_planes_A": 17.69, "barriers_at_the_bottom_and_top_eV": {"HSE06's edges on r²SCAN+rVV10's line-up": {"for_electrons": [1.91, 1.84], "for_holes": [3.85, 3.91]}, "r²SCAN+rVV10": {"for_electrons": [1.49, 1.42], "for_holes": [3.11, 3.18]}, "PBEsol": {"for_electrons": [1.25, 1.2], "for_holes": [2.78, 2.83]}, "LDA": {"for_electrons": [1.2, 1.17], "for_holes": [2.78, 2.81]}, "RPBE": {"for_electrons": [1.31, 1.26], "for_holes": [2.84, 2.88]}, "TASK": {"for_electrons": [1.79, 1.75], "for_holes": [3.54, 3.58]}, "PBEsol_on_a_finer_k-mesh": {"for_electrons": [1.28, 1.22], "for_holes": [2.75, 2.81]}}, "upward_field_in_the_film_MV_per_cm": {"r²SCAN+rVV10": -0.4, "PBEsol": -0.3, "LDA": -0.2, "RPBE": -0.3, "TASK": -0.2}, "r²SCAN+rVV10_in_the_middle": {"upward_polarisation_of_its_structure_at_no_field_uC_per_cm2": 53.3, "upward_displacement_field_uC_per_cm2": 53.1, "strain_across_the_film_percent": 0.0}, "r²SCAN+rVV10_cation_planes_from_the_bottom": {"height_A": [0.0, 2.5, 5.04, 7.56, 10.09, 12.63, 15.16, 17.69], "cations'_offset_above_their_layer's_anions_A": [null, 0.27, 0.28, 0.28, 0.28, 0.28, 0.28, 0.27], "that_offset_in_the_bulk_A": [0.29, 0.29, 0.29, 0.29, 0.29, 0.29, 0.29, 0.29], "states_at_the_Fermi_level_per_eV_and_cation": [0.1, 0.006, 0.00033, 2.9e-05, 2e-05, 0.00021, 0.0029, 0.055], "cations'_mean_Bader_charge_e": [2.43, 2.67, 2.67, 2.67, 2.67, 2.67, 2.67, 2.58]}, "r²SCAN+rVV10_interfaces": {"bottom": {"outermost_cations_to_the_electrode's_first_plane_A": 2.78, "that_plane's_buckling_A": 0.22, "outermost_non-metals'_heights_beyond_those_cations_A": {"O": [1.11, 1.18, 1.21, 1.36, 1.37, 1.47]}, "contacts_from_the_film_to_the_electrode": [{"pair": "O–W", "per_nm2": 18.9, "shortest_and_mean_A": [2.07, 2.18]}, {"pair": "Zr–W", "per_nm2": 13.9, "shortest_and_mean_A": [2.93, 3.4]}, {"pair": "Hf–W", "per_nm2": 15.1, "shortest_and_mean_A": [2.93, 3.51]}], "Bader_charge_of_the_electrode's_nearer_half_e_per_nm2": 3.23, "outermost_non-metals'_mean_Bader_charges_e": {"O": -1.26}, "search": "PET-MAD relaxed 192 structures, and DFT tried 4. In J/m² over the chosen one they had 0.00, 0.04, 0.20, 0.16 in r²SCAN+rVV10, roughly, and 0.00, 0.04, 0.13, 0.14 on PET-MAD."}, "top": {"outermost_cations_to_the_electrode's_first_plane_A": 2.75, "that_plane's_buckling_A": 0.51, "outermost_non-metals'_heights_beyond_those_cations_A": {"O": [0.44, 0.63, 0.65, 0.84, 1.0, 1.06, 1.12, 1.14, 1.23, 1.27, 1.35, 1.35]}, "contacts_from_the_film_to_the_electrode": [{"pair": "O–W", "per_nm2": 29.0, "shortest_and_mean_A": [2.03, 2.17]}, {"pair": "Zr–W", "per_nm2": 16.4, "shortest_and_mean_A": [2.97, 3.45]}, {"pair": "Hf–W", "per_nm2": 13.9, "shortest_and_mean_A": [3.02, 3.43]}], "Bader_charge_of_the_electrode's_nearer_half_e_per_nm2": 7.24, "outermost_non-metals'_mean_Bader_charges_e": {"O": -1.24}, "search": "PET-MAD relaxed 192 structures, and DFT tried 4. In J/m² over the chosen one they had 0.03, 0.00, 0.10, 0.12 in r²SCAN+rVV10, roughly, and -0.09, 0.00, 0.07, 0.10 on PET-MAD."}}, "r²SCAN+rVV10_structure": {"formula": "O102Hf24Zr24W55", "cell_A": [[5.245, 0.0, 0.0], [0.005, 15.105, 0.0], [0.539, 3.485, 32.018]], "only_these_atoms_are_printed": "those from 0.7 Å inside the outermost cations' planes to 3.7 Å outside", "atoms_x_y_z_A": "W 3.41 3.08 -2.90; W 0.65 4.59 -2.89; W 2.11 11.37 -2.89; W 3.88 0.51 -2.84; W 4.94 10.06 -2.83; W 0.98 1.79 -2.73; W 1.53 14.27 -2.73; W 2.44 8.53 -2.73; W 2.99 5.83 -2.70; W 0.02 7.15 -2.69; W 4.41 12.69 -2.68; O 1.36 9.99 -1.47; O 4.19 8.73 -1.37; O 3.35 14.22 -1.36; O 0.66 3.36 -1.21; O 3.27 4.25 -1.18; O 0.57 13.39 -1.11; Zr 2.42 12.68 -0.05; Hf 5.02 4.93 -0.04; Zr 2.39 2.62 -0.03; Hf 5.06 15.06 0.00; Zr 2.53 7.55 0.02; Hf 5.10 10.04 0.10; O 0.76 6.62 0.64; O 3.39 11.02 0.68; Hf 0.11 7.61 17.63; Hf 0.12 2.61 17.64; Hf 0.33 12.79 17.68; Zr 2.76 9.86 17.72; Zr 2.90 15.07 17.74; Zr 2.71 4.95 17.76; O 1.90 1.69 18.13; O 4.39 5.94 18.32; O 4.67 0.86 18.34; O 1.80 11.55 18.54; O 1.69 6.57 18.70; O 0.99 9.14 18.76; O 3.61 3.31 18.82; O 3.67 8.29 18.83; O 4.02 13.37 18.92; O 1.44 14.10 18.97; O 1.03 3.96 19.04; O 4.30 10.86 19.04; W 2.12 2.40 20.17; W 0.86 10.66 20.25; W 4.11 6.73 20.31; W 3.10 12.12 20.37; W 1.16 7.92 20.44; W 4.83 1.09 20.46; W 4.52 4.03 20.48; W 1.58 5.33 20.55; W 3.65 9.47 20.56; W 0.11 13.62 20.58; W 2.47 14.91 20.68"}}, "polarised_downwards": {"outcome": "It stays polar, with 99% of the bulk's polarisation across its middle.", "between_the_outermost_cation_planes_A": 17.64, "barriers_at_the_bottom_and_top_eV": {"HSE06's edges on r²SCAN+rVV10's line-up": {"for_electrons": [2.47, 2.47], "for_holes": [3.3, 3.3]}, "r²SCAN+rVV10": {"for_electrons": [2.05, 2.05], "for_holes": [2.57, 2.57]}, "PBEsol": {"for_electrons": [1.76, 1.73], "for_holes": [2.29, 2.32]}, "LDA": {"for_electrons": [1.7, 1.69], "for_holes": [2.3, 2.31]}, "RPBE": {"for_electrons": [1.84, 1.79], "for_holes": [2.33, 2.38]}, "TASK": {"for_electrons": [2.41, 2.47], "for_holes": [2.94, 2.87]}, "PBEsol_on_a_finer_k-mesh": {"for_electrons": [1.78, 1.73], "for_holes": [2.27, 2.32]}}, "upward_field_in_the_film_MV_per_cm": {"r²SCAN+rVV10": 0.0, "PBEsol": -0.2, "LDA": -0.1, "RPBE": -0.3, "TASK": 0.4}, "r²SCAN+rVV10_in_the_middle": {"upward_polarisation_of_its_structure_at_no_field_uC_per_cm2": -54.1, "upward_displacement_field_uC_per_cm2": -54.1, "strain_across_the_film_percent": -0.1}, "r²SCAN+rVV10_cation_planes_from_the_bottom": {"height_A": [0.0, 2.49, 5.01, 7.53, 10.06, 12.59, 15.12, 17.64], "cations'_offset_above_their_layer's_anions_A": [null, -0.3, -0.29, -0.29, -0.29, -0.28, -0.27, -0.27], "that_offset_in_the_bulk_A": [-0.29, -0.29, -0.29, -0.29, -0.29, -0.29, -0.29, -0.29], "states_at_the_Fermi_level_per_eV_and_cation": [0.22, 0.0084, 0.00062, 4.9e-05, 1.2e-05, 0.0001, 0.0016, 0.032], "cations'_mean_Bader_charge_e": [2.3, 2.66, 2.67, 2.67, 2.67, 2.67, 2.67, 2.66]}, "r²SCAN+rVV10_interfaces": {"bottom": {"outermost_cations_to_the_electrode's_first_plane_A": 2.57, "that_plane's_buckling_A": 0.34, "outermost_non-metals'_heights_beyond_those_cations_A": {"O": [0.33, 0.37, 0.45, 0.47, 0.53, 0.92]}, "contacts_from_the_film_to_the_electrode": [{"pair": "O–W", "per_nm2": 8.8, "shortest_and_mean_A": [2.01, 2.08]}, {"pair": "Zr–W", "per_nm2": 15.1, "shortest_and_mean_A": [2.83, 3.27]}, {"pair": "Hf–W", "per_nm2": 15.1, "shortest_and_mean_A": [2.85, 3.31]}], "Bader_charge_of_the_electrode's_nearer_half_e_per_nm2": 0.01, "outermost_non-metals'_mean_Bader_charges_e": {"O": -1.26}, "search": "PET-MAD relaxed 192 structures, and DFT tried 4. In J/m² over the chosen one they had 0.00, 0.08, 0.11, 0.12 in r²SCAN+rVV10, roughly, and 0.00, 0.07, 0.09, 0.11 on PET-MAD."}, "top": {"outermost_cations_to_the_electrode's_first_plane_A": 3.07, "that_plane's_buckling_A": 0.31, "outermost_non-metals'_heights_beyond_those_cations_A": {"O": [1.17, 1.28, 1.33, 1.42, 1.42, 1.42, 1.62, 1.62, 1.65, 1.75, 1.76, 1.86]}, "contacts_from_the_film_to_the_electrode": [{"pair": "O–W", "per_nm2": 34.1, "shortest_and_mean_A": [1.94, 2.11]}, {"pair": "Hf–W", "per_nm2": 12.6, "shortest_and_mean_A": [3.13, 3.62]}, {"pair": "Zr–W", "per_nm2": 11.4, "shortest_and_mean_A": [3.22, 3.58]}], "Bader_charge_of_the_electrode's_nearer_half_e_per_nm2": 9.86, "outermost_non-metals'_mean_Bader_charges_e": {"O": -1.19}, "search": "Of 192 structures relaxed on PET-MAD, no other was distinct and low enough to try in DFT."}}, "r²SCAN+rVV10_structure": {"formula": "O102Hf24Zr24W55", "cell_A": [[5.245, 0.0, 0.0], [0.005, 15.105, 0.0], [1.311, -4.434, 32.089]], "only_these_atoms_are_printed": "those from 0.7 Å inside the outermost cations' planes to 3.7 Å outside", "atoms_x_y_z_A": "W 4.97 6.93 -2.75; W 2.65 5.58 -2.74; W 1.58 11.07 -2.63; W 3.70 0.10 -2.60; W 0.79 1.45 -2.60; W 3.92 12.43 -2.58; W 1.17 13.78 -2.56; W 2.03 8.27 -2.48; W 4.51 9.72 -2.44; W 3.10 2.79 -2.42; W 0.35 4.29 -2.41; O 3.74 13.82 -0.92; O 1.10 13.92 -0.53; O 1.90 8.27 -0.47; O 4.48 9.41 -0.45; O 0.49 4.28 -0.37; O 3.11 3.02 -0.33; Zr 2.41 0.25 -0.08; Zr 2.54 10.14 0.00; Hf 5.07 2.40 0.00; Hf 5.11 12.46 0.01; Zr 2.49 4.94 0.02; Hf 5.22 7.58 0.05; Zr 2.73 2.33 17.54; Hf 0.09 0.14 17.55; Hf 0.17 5.07 17.61; Zr 2.82 12.48 17.66; Zr 2.73 7.54 17.70; Hf 0.23 10.12 17.77; O 4.04 1.21 18.81; O 1.43 1.21 18.92; O 4.58 11.76 18.97; O 1.91 10.96 19.05; O 1.27 8.51 19.06; O 1.84 5.97 19.06; O 4.48 6.59 19.26; O 2.46 3.46 19.26; O 0.27 14.18 19.29; O 5.16 3.95 19.39; O 4.11 9.30 19.40; O 2.71 13.56 19.50; W 2.35 9.45 20.55; W 1.17 2.53 20.57; W 1.56 15.00 20.62; W 0.02 8.02 20.64; W 4.43 13.30 20.66; W 0.58 5.40 20.70; W 2.97 6.52 20.74; W 3.60 3.74 20.80; W 4.76 10.75 20.80; W 3.96 1.14 20.81; W 2.03 12.11 20.86"}}, "run_times": ["r²SCAN+rVV10 relaxation of the film's bulk crystal in VASP (12 atoms): 974 s on 32 vCPUs (AMD EPYC).", "r²SCAN+rVV10, PBEsol, LDA, RPBE, TASK band edges of the film's bulk crystal in VASP (12 atoms): 110 s on 32 vCPUs (AMD EPYC).", "HSE06 band edges of the film's bulk crystal in VASP (12 atoms): 2,856 s on 32 vCPUs (AMD EPYC).", "r²SCAN+rVV10 Berry phases and PBEsol optical permittivity of the film's bulk crystal in VASP (12 atoms): 1,084 s on 32 vCPUs (AMD EPYC).", "r²SCAN+rVV10 relaxation of an electrode's bulk crystal in VASP (2 atoms): 181 s on 16 vCPUs (AMD EPYC).", "r²SCAN+rVV10 relaxation and single points of a molecule in VASP (2 atoms): 313 s on 16 vCPUs (AMD EPYC).", "search for an interface's structure with the learned potential PET-MAD, 4 runs (127 to 133 atoms): 562 to 952 s each on 32 vCPUs (Intel Xeon).", "first relaxation of a capacitor with the learned potential PET-MAD, 14 runs (163 to 205 atoms): 19 to 67 s each on 8 vCPUs (AMD EPYC, Intel Xeon).", "r²SCAN+rVV10 relaxation of a capacitor in VASP, with steps from PET-MAD, 15 runs (163 to 205 atoms): 1,349 to 8,914 s each on 32 vCPUs (AMD EPYC, Intel Xeon).", "r²SCAN+rVV10 single point of a capacitor in VASP, with Bader charges by critic2, 3 runs (199 to 205 atoms): 1,335 to 2,313 s each on 32 vCPUs (AMD EPYC, Intel Xeon).", "PBEsol, LDA, RPBE single points of a capacitor in VASP, 3 runs (199 to 205 atoms): 1,621 to 3,296 s each on 32 vCPUs (AMD EPYC).", "PBEsol single point of a capacitor in VASP, 3 runs (199 to 205 atoms): 2,029 to 2,919 s each on 32 vCPUs (AMD EPYC).", "r²SCAN+rVV10 single point of a capacitor with spin in VASP, 3 runs (199 to 205 atoms): 2,469 to 8,083 s each on 32 vCPUs (AMD EPYC, Intel Xeon).", "TASK single point of a capacitor in VASP, 3 runs (199 to 205 atoms): 1,514 to 2,053 s each on 32 vCPUs (AMD EPYC).", "r²SCAN+rVV10 band edges and Berry phase of a crystal that repeats the film's middle in VASP, 3 runs (12 atoms): 76 to 91 s each on 32 vCPUs (AMD EPYC).", "tighter r²SCAN+rVV10 single point of a capacitor with spin in VASP (199 atoms): 4,264 s on 32 vCPUs (AMD EPYC)."]}